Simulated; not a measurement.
{"property": "capture of carriers at a defect's level", "host": "zinc-blende ZnS", "formula": "ZnS", "space_group": "F-43m", "defect": "Ge on a site of Zn", "symbol": "Ge_Zn", "level": "(+2/+1)", "series": ["Capture at the levels of Ge_Zn in zinc-blende ZnS", "Capture at the (+2/+1) level of Ge_Zn in zinc-blende ZnS, alone and with a neighbouring defect", "Capture at the (+2/+1) level of defects on a site of Zn in zinc-blende ZnS", "Capture at the (+2/+1) level of Ge on a cation's site, in several hosts"], "method": "Every value is calculated by DFT, and not measured, in our plane-wave PAW DFT code. Each is under its method's name: the screened hybrid HSE06; DD-r²SCAN, which is r²SCAN with a share of 1/ε∞ = 0.184 of unscreened exact exchange; the middle-range hybrid HISS; or plain r²SCAN, whose gap is too narrow. The cell has 216 sites, on r²SCAN's lattice, with one mean-value k-point and smooth cutoffs centred on 300 eV (HSE06 and HISS) and 360 eV (DD-r²SCAN and r²SCAN). Each charge's start came from a search of many sites, shapes and spins in r²SCAN and HSE06. HSE06 relaxed those starts. To find two states that a downhill path joins, one charge's structure is then given the other charge and relaxed. Each method relaxed both states at those spins, and followed each along the line through the minima, with closed shells kept unpolarised. Lower electronic states were searched for at both minima's structures, and not at the other points. The points take a looser SCF tolerance than the default, which moved a test's energy by under 0.2 meV. Where the carrier leaves its orbital on the defect, the difference of the two curves is extended as a straight line. Levels have Kumagai and Oba's correction (Phys. Rev. B 89, 195205), and count from that method's own band edges. The ions beyond the cell are added, as a second vibration that a point charge displaces, to the relaxation energies, Huang–Rhys factors, light, barriers and cross-sections. Cross-sections follow Alkauskas, Yan and Van de Walle (Phys. Rev. B 90, 075202), on each method's anharmonic curves. All take HSE06's electron–phonon coupling with the bands within 26 meV of the edge, uncorrected for the cell's charge, and a point charge's Sommerfeld factor at HSE06's harmonic mean mass. That analysis is by our own code. There is no spin–orbit coupling, dispersion term, vibrational entropy or narrowing of the gap by vibrations.", "lab_check": {"result": "This kind missed most of the marks that were set before it was compared with measurements. Only its levels passed. The figures are HSE06's, mostly for Si, Ge and GaN, and no gate oxide or silicon nitride was checked.", "levels": "Passed in HSE06 and DD-r²SCAN, and missed in the other two. 55 of 57 were found, and missed by 0.13 eV on average (10% of the gap), and by up to 0.67. DD-r²SCAN's missed by 0.13, HISS's by 0.18 and r²SCAN's by 0.28. Differences within a host missed by 0.14 eV, which is 90% of their mean size, though those over 0.2 eV had the right sign in 93% of pairs. The only three in oxides (Ga₂O₃ and ZnO) were all about 0.4 eV too shallow (34 to 71% of their depth). HSE06's gaps of GaN and AlN are 8% too narrow, and the other hybrids' 5 to 16% too wide. Oxides' gaps may be further off.", "relaxation_energies": "Missed. 20 were too large by 0.17 eV on average (53% of the measured mean), as an offset and not a factor, and the other hybrids' were larger still. In GaN about 0.07 eV of that comes from how the measured ones are defined. Changes within a host were good to 28%, and those over 0.1 eV had the right sign in 96% of pairs. Ten phonon energies were 37% too low, largely as they leave out the ions beyond the cell.", "light": "Missed. All 16 energies were too low, by 0.45 eV on average (17%; DD-r²SCAN's missed by 12% and HISS's by 11%) and by up to 1.3 in ZnO, though changes over 0.2 eV within a host all had the right sign. Ten widths in GaN were within 11% on average, but their order was unreliable.", "cross_sections": "Missed badly. 30 of 44 got a value. The 16 that release under three times their relaxation energy were off by a median factor of 10, and by up to 10⁵. The other 14 were off by a median factor of about 6,000, and by up to 10¹⁰ or more, nearly all too low, as were all 7 at attractive centres.", "barriers": "Missed. The cross-sections' own had a value for only 11, which missed by 0.02 eV on average, or as much as their size. Of the 16 classical barriers on the curves, 8 were under 0.1 eV, and the rest were 0.12 to 2.3 eV. So a high barrier or a small cross-section here doesn't show that the real capture is slow."}, "known_error": "A random sample, of 69 levels of 25 defects, was repeated in HSE06 in a cell about twice as large, at one k-point. In gaps over 2 eV the levels moved by 0.3% of the gap on average, the relaxation energies by 1.5% of their mean and the barriers by 5% of theirs. In narrower gaps those were 1.3%, 7% and 27%, the last mostly in a few cases. Cross-sections typically moved under twofold, but at worst by over 10⁵ (in Ge). By the later, fuller set of those repeats, about one in nine distances between the minima, and one in seven Huang–Rhys factors, moved by 10% or more. Searching 26 crossings in all coordinates changed their barriers by about 20% of their mean, and lowered 5 by over 0.1 eV. In a small cell, VASP's HSE06 repeated 172 sums of the two relaxation energies to 0.3% of their mean in the wider gaps, and to 0.5% in the narrower. In one more it ended in another electronic state, and was 55% higher. A barrier that rests on an extended curve is rough. Searching 47 defects again, with three times the random moves, found a state that was over 0.1 eV lower at 5 of their 154 stable charges (3%), all in oxides.", "definitions": "Q is the mass-weighted distance along the straight line from the higher charge's minimum (x = 0) to the lower's (x = 1). A charge's relaxation energy is its energy at the other's structure above its own minimum. Its phonon energy is from the cell's curvature along Q about that minimum, and its Huang–Rhys factor counts the phonons in its relaxation. A barrier on the curves is the least classical energy at which the two states meet, with the carrier at its band's edge. Tunnelling or a crossing off the line can make a real activation energy far lower, and a repulsive centre's field adds to it. Marcus's is (released − λ)²/4λ, for the mean relaxation energy λ, where the two are within twofold. A capture is inverted if it releases more than the final charge's relaxation energy. Light's energies are vertical ones, between the level and that band's edge. They're given where they lie in the gap and both charges keep the carrier on the defect, and don't show that it glows. A width is at half height, for a Gaussian. It takes one vibration along the line for all those in the cell, and so is narrower than they would give wherever soft and stiff ones both take part. A cross-section is for direct capture by many phonons alone, into one final structure, and is the coefficient over √(3kT/m), with the density-of-states mass. It leaves out capture through excited or hydrogen-like states, other vibrations, Auger capture and light, so a real one can be far larger. The carrier is taken to be in its band, though many oxides trap holes by themselves. A host's atom between the sites, with an empty site beside it, has sometimes just swung aside by about 1 Å, with its bonds whole. A small v is a vacancy.", "band_gap_eV": {"HSE06": 3.38, "DD-r²SCAN": 3.94, "HISS": 3.92, "r²SCAN": 2.71}, "level_above_valence_band_eV": {"HSE06": 1.67, "DD-r²SCAN": 1.89, "HISS": 2.07, "r²SCAN": 1.07}, "distance_between_the_minima_u½Å": {"HSE06": 2.38, "DD-r²SCAN": 2.44, "HISS": 2.46, "r²SCAN": 2.41}, "longest_move_of_an_atom_Å": {"HSE06": 0.16, "DD-r²SCAN": 0.17, "HISS": 0.17, "r²SCAN": 0.16}, "part_of_each_relaxation_energy_from_ions_beyond_the_cell_eV": 0.08, "states": [{"charge": 2, "net_spin_μB": 0, "structure_in_HSE06": "One Ge lies on a 4-fold site of Zn, with 4 S at 2.24 Å.", "relaxation_energy_eV": {"HSE06": 0.81, "DD-r²SCAN": 0.85, "HISS": 0.91, "r²SCAN": 0.74}, "phonon_energy_meV": {"HSE06": 36, "DD-r²SCAN": 36, "HISS": 37, "r²SCAN": 34}, "Huang_Rhys_factor": {"HSE06": 22.0, "DD-r²SCAN": 23.0, "HISS": 24.0, "r²SCAN": 21.0}}, {"charge": 1, "net_spin_μB": 1, "structure_in_HSE06": "One Ge lies on a 4-fold site of Zn, with 4 S at 2.40 Å.", "relaxation_energy_eV": {"HSE06": 0.82, "DD-r²SCAN": 0.87, "HISS": 0.92, "r²SCAN": 0.78}, "phonon_energy_meV": {"HSE06": 32, "DD-r²SCAN": 32, "HISS": 33, "r²SCAN": 31}, "Huang_Rhys_factor": {"HSE06": 25.0, "DD-r²SCAN": 27.0, "HISS": 27.0, "r²SCAN": 25.0}}], "electron_capture": {"reaction": "Ge_Zn(+2) + e⁻ → Ge_Zn(+1)", "centre": "attractive", "energy_released_eV": {"HSE06": 1.71, "DD-r²SCAN": 2.04, "HISS": 1.85, "r²SCAN": 1.64}, "barrier_rests_on_an_extended_curve_in": "HSE06, DD-r²SCAN, HISS and r²SCAN", "Marcus's_barrier_eV": {"HSE06": 0.25, "DD-r²SCAN": 0.4, "HISS": 0.24, "r²SCAN": 0.25}, "emitted_light_eV": {"HSE06": 0.89, "DD-r²SCAN": 1.17, "HISS": 0.94, "r²SCAN": 0.85}, "its_width_at_0_K_eV": {"HSE06": 0.39, "DD-r²SCAN": 0.4, "HISS": 0.41, "r²SCAN": 0.37}, "absorbed_light_that_frees_the_carrier_eV": {"HSE06": 2.52, "DD-r²SCAN": 2.9, "HISS": 2.77, "r²SCAN": 2.38}, "doubts_on_the_cross_section": "An attractive centre often captures much faster through its hydrogen-like states.", "direct_multiphonon_cross_section_at_300_K_cm²": {"HSE06": 7.1e-16, "DD-r²SCAN": 2e-18, "HISS": 2.3e-16, "r²SCAN": 8.9e-16}, "its_range_among_the_hybrids_in_decades": 2.6, "in_HSE06": {"coupling_eV_per_u½Å": 0.064, "coupling_taken_at": "Ge_Zn(+1)", "Sommerfeld_factor_at_300_K": 17.0, "coefficient_at_300_K_cm³_per_s": 1.9e-08, "cross_section_cm²": {"150 K": 1.6e-16, "450 K": 2.5e-15}, "its_activation_energy_near_300_K_eV": 0.08}}, "hole_capture": {"reaction": "Ge_Zn(+1) + h⁺ → Ge_Zn(+2)", "centre": "repulsive", "energy_released_eV": {"HSE06": 1.67, "DD-r²SCAN": 1.89, "HISS": 2.07, "r²SCAN": 1.07}, "barrier_on_the_curves_eV": {"r²SCAN": 0.05}, "Marcus's_barrier_eV": {"HSE06": 0.22, "DD-r²SCAN": 0.31, "HISS": 0.36, "r²SCAN": 0.03}, "emitted_light_eV": {"HSE06": 0.86, "DD-r²SCAN": 1.04, "HISS": 1.15, "r²SCAN": 0.33}, "its_width_at_0_K_eV": {"HSE06": 0.36, "DD-r²SCAN": 0.37, "HISS": 0.39}, "absorbed_light_that_frees_the_carrier_eV": {"HSE06": 2.49, "DD-r²SCAN": 2.77, "HISS": 2.98, "r²SCAN": 1.86}, "doubts_on_the_cross_section": "The coupling along the line is very weak, as it is where symmetry forbids it, so other vibrations, or a band just past the edge, may carry the capture. With the coupling at Ge_Zn(+1) instead, HSE06 gives under 1e-24 cm².", "direct_multiphonon_cross_section_at_300_K_cm²": {"HSE06": 1.3e-23, "DD-r²SCAN": "under 1e-24", "HISS": "under 1e-24", "r²SCAN": 1e-20}, "in_HSE06": {"coupling_eV_per_u½Å": 0.0004, "coupling_taken_at": "Ge_Zn(+2)", "Sommerfeld_factor_at_300_K": 0.0049, "coefficient_at_300_K_cm³_per_s": 1.5e-16, "cross_section_cm²": {"150 K": "under 1e-24", "450 K": 1.9e-22}, "its_activation_energy_near_300_K_eV": 0.18}}, "agreement_between_methods": {"the_level_lies": {"in the gap's lower half": "HSE06, DD-r²SCAN and r²SCAN", "in the gap's upper half": "HISS"}, "the_lower_barrier_on_the_curves_is": {"neither, within 0.05 eV or both too high": "HSE06", "the hole's": "DD-r²SCAN and r²SCAN", "the electron's": "HISS"}, "the_electron's_capture_is": {"inverted": "HSE06, DD-r²SCAN, HISS and r²SCAN"}, "the_hole's_capture_is": {"inverted": "HSE06, DD-r²SCAN, HISS and r²SCAN"}, "range_of_λ_among_the_hybrids_as_percent_of_its_mean": 12}, "atoms_in_HSE06": {"orbital_that_takes_the_carrier": "By Löwdin's projections at x = 0.5 and one k-point, which can make like atoms differ, it has 32% on Ge1 (mostly s), 14% on S3 (mostly p), 14% on S4 (mostly p), 14% on S2 (mostly p) and 14% on S1 (mostly p), and 2% on the half of the atoms that is furthest from the defect.", "bonds_and_near_distances_that_change_most_Å_from_+2_to_+1": ["S3–Ge1 2.243 → 2.403", "S4–Ge1 2.243 → 2.403", "S2–Ge1 2.243 → 2.402", "S1–Ge1 2.243 → 2.399", "Zn2–S3 2.467 → 2.380", "Zn1–S3 2.467 → 2.380"], "columns": "atom | place at x = 0, in Å from the defect's middle | move to x = 1, in Å | moments at x = 0 and 1, in μB | Bader charges likewise", "nearest_atoms": ["Ge1 | 0.00 0.00 0.00 | 0.00 0.00 0.00 | 0.00 0.20 | 1.50 1.15", "S1 | -1.29 -1.29 1.29 | -0.09 -0.09 0.09 | 0.00 0.15 | -0.89 -0.91", "S2 | 1.29 1.29 1.29 | 0.09 0.09 0.10 | 0.00 0.16 | -0.89 -0.91", "S3 | 1.29 -1.29 -1.29 | 0.09 -0.10 -0.09 | 0.00 0.16 | -0.89 -0.91", "S4 | -1.29 1.29 -1.29 | -0.10 0.09 -0.09 | 0.00 0.16 | -0.89 -0.91", "Zn1 | -0.07 -2.75 -2.75 | 0.04 0.01 0.01 | 0.00 0.01 | 0.98 0.98", "Zn2 | 2.75 -2.75 0.07 | -0.01 0.01 -0.04 | 0.00 0.01 | 0.98 0.98"]}, "curves_in_HSE06": {"columns": "x | Q in u½Å | the cell's energy in eV above its own minimum, of Ge_Zn(+2) | of Ge_Zn(+1). Brackets mark a point that the curve leaves out, as one charge's electrons are changing their state there or before it, and a dash one that wasn't obtained.", "points": ["-1.50 | -3.56 | 2.634 | –", "-1.15 | -2.73 | 1.429 | –", "-0.79 | -1.87 | 0.628 | (2.205)", "-0.42 | -0.99 | 0.162 | (1.478)", "0.00 | 0.00 | 0.000 | 0.736", "0.25 | 0.59 | 0.051 | 0.408", "0.50 | 1.19 | 0.197 | 0.178", "0.75 | 1.78 | 0.425 | 0.044", "1.00 | 2.38 | 0.723 | 0.000", "1.45 | 3.43 | 1.402 | 0.130", "1.96 | 4.67 | 2.373 | 0.582", "2.52 | 5.99 | (3.553) | 1.379", "3.14 | 7.45 | (4.833) | 2.575"]}, "host_crystal": {"primitive_cell_Å": ["2.6951 -2.6951 0.0000", "-2.6951 0.0000 -2.6951", "2.6951 2.6951 0.0000"], "supercell_matrix": [[-3, 0, 3], [-3, 0, -3], [-3, -6, -3]], "nearest_image_Å": 16.2, "means_over_directions_in_r²SCAN": {"optical_permittivity": 5.43, "static_permittivity": 8.53, "mean_longitudinal_optical_phonon_meV": 42}, "masses_of_one_band_and_valley_in_HSE06": {"electron": {"density_of_states": 0.2, "harmonic_mean": 0.2}, "hole": {"density_of_states": 1.0, "harmonic_mean": 0.39}}}, "run_times": ["HSE06 relaxation and search for lower electronic states in our DFT code, 3 runs (216 atoms): 26 to 40 s each on one H100.", "HSE06 in our DFT code: both charges' relaxations, the points of both curves, and the searches for lower electronic states (216 atoms): 218 s on one H100.", "HSE06 relaxation of the perfect supercell, and band edges in the primitive cell, in our DFT code (216 atoms): 21 s on one H200.", "HSE06 electron–phonon couplings with the band edges in our DFT code (216 atoms): 173 s on one H100.", "DD-r²SCAN in our DFT code: both charges' relaxations, the points of both curves, and the searches for lower electronic states (216 atoms): 331 s on one H100.", "DD-r²SCAN relaxation of the perfect supercell, and band edges in the primitive cell, in our DFT code (216 atoms): 14 s on one H200.", "HISS in our DFT code: both charges' relaxations, the points of both curves, and the searches for lower electronic states (216 atoms): 246 s on one H100.", "HISS relaxation of the perfect supercell, and band edges in the primitive cell, in our DFT code (216 atoms): 30 s on one H200.", "r²SCAN in our DFT code: both charges' relaxations, the points of both curves, and the searches for lower electronic states (216 atoms): 2,100 s on 32 vCPUs (Intel Xeon 6975P-C).", "r²SCAN relaxation of the perfect supercell, and band edges in the primitive cell, in our DFT code (216 atoms): 44 s on 32 vCPUs (Intel Xeon)."]}